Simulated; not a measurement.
{"formula": "BaMgO2", "space_group": "Cmcm", "property": "electronic permittivity and Born charges", "method": {"name": "HSE06 perturbation theory, with the ions held, on the structure from r²SCAN", "program": "dft", "known_error": "In our tests of HSE06 on 19 crystals without moments, the electronic permittivity was typically 2% from the measured one, and at worst 35% too low."}, "notes": ["The indices and the reflectance, at normal incidence, hold well below the gap and above the vibrations, and the polarisability is by Clausius and Mossotti's relation. A single permittivity is a mean over directions, and the single index and the reflectance follow from the mean electronic permittivity. The principal indices are listed lowest first, and the birefringence is their spread.", "Tensors have x along a and y in the plane of a and b, and a Born tensor is that of the atom at its site's listed position, with a row for each direction of the field. An element's sites are numbered in the structure's order.", "The structure's stability wasn't tested in HSE06.", "The remaining notes are on the crystal's structure and ground state.", "The gap in r²SCAN is typically 20 to 30% too narrow, by our tests."], "caution": "The crystal's structure or ground state is in some doubt; see the notes after the results.", "values": {"electronic_permittivity": 3.45, "refractive_index": 1.86, "principal_refractive_indices": [1.848, 1.86, 1.868], "birefringence": 0.019, "reflectance_below_the_gap": 0.09, "electronic_polarisability_Å3_per_formula_unit": 6.76, "electronic_permittivity_tensor": [[3.46, 0, 0], [0, 3.49, 0], [0, 0, 3.42]], "born_charges_e": [{"site": "Ba", "mean": 2.61, "tensor": [[2.62, 0, 0], [0, 2.67, 0], [0, 0, 2.53]]}, {"site": "Mg", "mean": 1.84, "tensor": [[1.88, 0, 0], [0, 1.9, 0], [0, 0, 1.75]]}, {"site": "O1", "mean": -2.24, "tensor": [[-2.2, 0, 0], [0, -2.22, 0.18], [0, 0.32, -2.29]]}, {"site": "O2", "mean": -2.22, "tensor": [[-2.3, 0, 0], [0, -2.35, 0], [0, 0, -2.0]]}]}, "structure": {"cell": {"a": 3.484, "b": 12.075, "c": 5.985}, "sites": [["Ba", "4c", 0, 0.3717, 0.25], ["Mg", "4c", 0, 0.1039, 0.25], ["O", "4a", 0, 0, 0], ["O", "4c", 0, 0.6887, 0.25]], "relaxed_in": "r²SCAN", "starting_structure": "a calculated one from the Open Quantum Materials Database"}, "ground_state": {"method": "r²SCAN", "program": "dft", "energy_above_hull_meV_per_atom": 72, "magnetic_order": "none"}, "notes_on_the_results": {"notes": ["The remaining notes are on the crystal's structure and ground state.", "The crystal's relaxation began in space group Pnma with 16 atoms in the primitive cell, and ended within 0.03 Å of the higher symmetry of space group Cmcm.", "Another structure of this formula, one from the Materials Project in space group P3_121, lies 17 meV per atom below the crystal."]}, "run_times": {"this_property": ["HSE06 single point (8 atoms, 24 k-points): 7 s on 16 vCPUs (AMD EPYC).", "HSE06 DFPT permittivity and Born charges with their ground state (8 atoms, 24 k-points, further k-points of its own for the field's response): 61 s on 16 vCPUs (Intel Xeon).", "Together these used 18 vCPU-minutes."]}}